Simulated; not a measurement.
{"formula": "C2H12FN6O3P", "space_group": "Cm", "property": "effective masses", "method": {"name": "r²SCAN+rVV10 without spin–orbit coupling or phonons, as the bare bands' conductivity masses, averaged over each edge's carriers at 300 K", "program": "The DFT code and BoltzTraP2 26.3.1"}, "notes": ["A carrier's mass is the harmonic mean over directions.", "The distance to the next band is the least at one k-point, among the states within 0.1 eV of the edge.", "Values are capped at 50 mₑ. A heavier mass is only rough, and the interpolation's noise can make it far too light.", "Coordinates of k are in the reciprocal axes of the conventional cell.", "The remaining notes are on the crystal's structure and ground state.", "In a crystal of molecules, the gap in r²SCAN+rVV10 was typically 35 to 45% narrower than by G₀W₀ in our tests."], "caution": "Some of these results are doubtful; see the notes after them.", "structure": {"cell": {"a": 13.082, "b": 7.289, "c": 11.357, "beta": 119.36}, "sites": [["C", "2a", 0, 0, 0], ["C", "2a", 0.4728, 0, 0.2889], ["C", "4b", 0.4756, 0.2504, 0.64], ["H", "4b", 0.0089, 0.3422, 0.8257], ["H", "4b", 0.0131, 0.2804, 0.013], ["H", "4b", 0.1004, 0.3422, 0.2858], ["H", "4b", 0.1162, 0.1954, 0.62], ["H", "4b", 0.1345, 0.1651, 0.1344], ["H", "4b", 0.13, 0.2694, 0.8122], ["H", "4b", 0.3104, 0.2673, 0.4812], ["H", "4b", 0.3206, 0.2244, 0.6403], ["H", "4b", 0.3337, 0.1203, 0.294], ["H", "4b", 0.3502, 0.3798, 0.8525], ["H", "4b", 0.4839, 0.2796, 0.2844], ["H", "4b", 0.4819, 0.3448, 0.4746], ["P", "2a", 0.3167, 0, 0.8423], ["P", "2a", 0.7893, 0, 0.2591], ["O", "2a", 0.45, 0, 0.9165], ["O", "2a", 0.9208, 0, 0.3128], ["O", "4b", 0.2458, 0.325, 0.2924], ["O", "4b", 0.2647, 0.1755, 0.7636], ["N", "2a", 0.3714, 0, 0.2898], ["N", "2a", 0.8926, 0, 0.8938], ["N", "4b", 0.0239, 0.3422, 0.2889], ["N", "4b", 0.0277, 0.2154, 0.5667], ["N", "4b", 0.0421, 0.2779, 0.7724], ["N", "4b", 0.0534, 0.1584, 0.053], ["N", "4b", 0.3593, 0.2432, 0.5822], ["F", "2a", 0.2809, 0, 0.957], ["F", "2a", 0.7314, 0, 0.0994]], "relaxed_in": "r²SCAN+rVV10", "starting_structure": "a calculated one from the Materials Project"}, "values": {"electron_mass_mₑ": 1.0, "electron_masses_by_direction_mₑ": {"along b": 0.97, "at 3° from a": 0.98, "at 3° from the normal to the ab plane": 1.2}, "electron_density_of_states_mass_mₑ": 1.0, "effective_density_of_conduction_states_at_300_K_per_cm3": 2.5e+19, "conduction_bottom_at": "Γ", "distance_to_the_next_conduction_band_eV": 0.17, "hole_mass_mₑ": 3.4, "hole_masses_by_direction_mₑ": {"along b": 1.9, "along c": 3.0, "normal to the bc plane": "over 50"}, "hole_density_of_states_mass_mₑ": 4.5, "effective_density_of_valence_states_at_300_K_per_cm3": 2.4e+20, "valence_top_at": "zone-boundary point k = (1, 0, −0.5)", "distance_to_the_next_valence_band_eV": 0.09}, "ground_state": {"method": "r²SCAN+rVV10", "program": "dft", "energy_above_hull_meV_per_atom": 12, "magnetic_order": "none"}, "notes_on_the_results": {"notes": ["Holes, whose edge lies at the zone-boundary point k = (1, 0, −0.5): 1.85 mₑ along b, 2.95 along c and 66 normal to the bc plane, with a harmonic mean of 3.35. Their density-of-states mass, with all bands and valleys, is 4.54 mₑ. At the edge's own wavevector, the next band lies 0.22 eV lower. Among the states within 0.1 eV of the edge, that vertical distance falls to about 0.09 eV."], "on_the_method": {"known_error": "We have no test on crystals of molecules or on bands as narrow as its holes', whose masses depend strongly on the functional, and whose real carriers often hop as small polarons."}}, "run_times": {"this_property": ["r²SCAN+rVV10 single point with band energies, 5 runs (50 atoms, 24 k-points): from 19 s (bands at 37 k-points) to 70 s (bands at 320 k-points) on 16 vCPUs (AMD EPYC), summing to 3.8 min.", "BoltzTraP2, band interpolation and Boltzmann transport (50 atoms, 8 bands, 424 irreducible k-points): 5 s on 4 vCPUs (Intel Xeon).", "Together these used 62 vCPU-minutes."]}}